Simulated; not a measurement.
{"formula": "AlO(OH)", "space_group": "Pmn2_1", "property": "relaxed structure and ground state", "method": {"name": "r²SCAN+D4", "program": "dft", "in_general": "The crystal is relaxed with density functional theory in a plane-wave PAW code, using r²SCAN+D4, with spin. That is r²SCAN, a meta-GGA functional, with the D4 correction for dispersion forces. DFT starts from a learned potential's guess (PET-MAD or PET-OMat) where that lies near the starting structure, and from the starting structure too where the guess goes far. A few collinear magnetic orders are tried wherever a moment survives, and the relaxation keeps the starting symmetry unless such an order lowers it. All this is at 0 K, for perfectly ordered crystals, without zero-point energy, spin–orbit coupling or a Hubbard U. D4 adds an attraction between pairs of atoms, whose strength goes by their elements, their numbers of neighbours and their estimated charges, and a term for triples. For many elements the pairs' strength can change abruptly with the number of neighbours, which put steps of up to 40 meV per atom in the energies of their measured crystals as we scaled the cells. Such steps turned up with Be, Na, Mg, K, Ca, Cr, Mn, Fe, Co, Ni, Rb, Sr, Tc, Ru, Pd, In, Sn, Cs, Ba, Eu, Re, Os, Tl and Pb, though seldom with some of them. Smaller ones, of up to about 7 meV per atom, also turned up with some of the other elements, most often Mo and W."}, "structure": {"cell": {"a": 2.826, "b": 4.212, "c": 4.7}, "sites": [["Al", "2a", 0, 0.2246, 0], ["O", "2a", 0, 0.0014, 0.3417], ["O", "2a", 0, 0.5, 0.6458], ["H", "2a", 0, 0.3046, 0.5173]], "relaxed_in": "r²SCAN+D4", "starting_structure": "a measured one from the Crystallography Open Database", "before_relaxation": {"space_group": "Pmn2_1", "cell": {"a": 2.832, "b": 4.224, "c": 4.712}, "sites": [["Al", "2a", 0, 0.2251, 0], ["O", "2a", 0, 0.0013, 0.344], ["O", "2a", 0, 0.5008, 0.647], ["H", "2a", 0, 0.3002, 0.5166]]}}, "values": {"volume_Å3_per_atom": 6.99, "density_g_per_cm3": 3.56, "formation_energy_eV_per_atom": -2.515, "band_gap_eV": 6.96, "least_direct_gap_eV": 6.96, "magnetic_order": "none"}, "measured": ["Measured at an unlisted temperature: a = 2.832 Å, b = 4.224 Å and c = 4.712 Å (Komatsu et al., Physics and Chemistry of Minerals 38, 727, 2011; COD 1544547). That crystal was made under high pressure. The relaxed volume is 0.8% smaller. In the measured cell, the relaxed fractional coordinates put every atom within 0.02 Å of its measured place."], "notes_on_the_results": {"notes": ["Relaxed AlO(OH): space group Pmn2_1, 8 atoms in the primitive cell, 6.99 Å³ per atom, 3.56 g/cm³", "Neighbours: Al has 6 O (3 at 1.86, 2 at 1.95 and 1 at 2.03 Å) [AlO₆ octahedron, angles 84 to 99°]. O1 has 1 H at 1.52 Å on another atom and 3 Al at 1.86 Å. O2 has 1 H at 1.02 Å and 3 Al (2 at 1.95 and 1 at 2.03 Å). H has 1 O at 1.02 Å, and faces 1 O at 1.52 Å (O–H···O 177°). The shortest Al–Al distance is 2.83 Å.", "Formation energy: −2.515 eV per atom, from fcc Al (space group Fm-3m), O₂ molecules and H₂ molecules.", "Magnetism: no moments survive from a start with parallel spins.", "Band gap (r²SCAN+D4): 6.96 eV, direct, at Γ."]}, "run_times": {"this_calculation": ["r²SCAN+D4 single point, 2 runs (8 atoms): 5 s (144 k-points, spin-polarised) and 6 s (672 k-points) on 4 vCPUs (AMD EPYC).", "r²SCAN+D4 relaxation (8 atoms, 144 k-points, 7 steps): 6 s on 4 vCPUs (AMD EPYC).", "r²SCAN+D4 single point with band energies, 2 runs (8 atoms, 144 k-points): 4 s (bands at 5 k-points) and 8 s (bands at 198 k-points) on 4 vCPUs (AMD EPYC).", "Together these used 1.9 vCPU-minutes."]}}